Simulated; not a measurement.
{"formula": "Ca2Al2SiO7", "space_group": "P2_1", "property": "band gap under pressure", "method": {"name": "r²SCAN, from cells of slightly less and more volume with the shape and atoms relaxed, at 0 K", "program": "dft", "known_error": "In our tests of r²SCAN on nine mostly stiff crystals without moments, the gap's dE/d ln V was on average 1.0 eV from the measured one and its dE/dP 7 meV per GPa, though a soft crystal's error per GPa can be many times that."}, "notes": ["The remaining notes are on the crystal's structure and ground state.", "The gap in r²SCAN is typically 20 to 30% too narrow, by our tests."], "caution": "The crystal's structure or ground state is in some doubt; see the notes after the results.", "structure": {"cell": {"a": 5.044, "b": 7.674, "c": 7.698, "beta": 90.76}, "sites": [["Ca", "2a", 0.0042, 0, 0.3974], ["Ca", "2a", 0.0213, 0.32, 0.0721], ["Al", "2a", 0.4626, 0.5251, 0.8938], ["Al", "2a", 0.4982, 0.6662, 0.256], ["Si", "2a", 0.4472, 0.8114, 0.6068], ["O", "2a", 0.1978, 0.0247, 0.1119], ["O", "2a", 0.236, 0.3097, 0.3968], ["O", "2a", 0.2996, 0.7491, 0.425], ["O", "2a", 0.3023, 0.3338, 0.8216], ["O", "2a", 0.3077, 0.5741, 0.0902], ["O", "2a", 0.3105, 0.0008, 0.6441], ["O", "2a", 0.3204, 0.6832, 0.7535]], "relaxed_in": "r²SCAN", "starting_structure": "a calculated one from the Alexandria database"}, "values": {"gap_slope_with_pressure_meV_per_GPa": 31.5, "gap_slope_with_log_volume_eV": -3.4, "least_direct_gap_slope_with_log_volume_eV": -3.75, "hydrostatic_bulk_modulus_GPa": 108}, "measured": ["Measured on Ca2Al2SiO7 (alloy, P-421m): bulk modulus 106.1 GPa (synchrotron X-ray diffraction)."], "ground_state": {"method": "r²SCAN", "program": "dft", "energy_above_hull_meV_per_atom": 0, "band_gap_eV": 5.11, "magnetic_order": "none"}, "notes_on_the_results": {"notes": ["With 2% less and more volume (steps of 0.02 in ln V), and the shape and atoms relaxed, the pressure changes by +2.25 and −2.06 GPa, which is a bulk modulus of 108 GPa. Each 1% of volume changes a by 0.43%, b by 0.28% and c by 0.29%, and the angles too.", "The r²SCAN gap changes by +67 meV when squeezed and by −69 meV when stretched, so dE/d ln V is −3.40 eV and dE/dP is 31.5 meV per GPa.", "The least direct gap changes by +73 meV when squeezed and by −77 meV when stretched, so its dE/d ln V is −3.75 eV and its dE/dP is 34.8 meV per GPa.", "The remaining notes are on the crystal's structure and ground state.", "Learned potentials relaxed some other structures of this formula and put them higher, and DFT didn't calculate them, so one may still be lower."]}, "run_times": {"this_property": ["r²SCAN relaxation in a fixed cell, 7 runs (24 atoms, 128 k-points): from 20 s (1 step) to 47 s (5 steps) on 16 vCPUs (AMD EPYC), summing to 4.1 min.", "r²SCAN single point with band energies, 3 runs (24 atoms, 45 k-points, bands at 59 k-points): 15 to 21 s each on 16 vCPUs (AMD EPYC), summing to 53 s.", "Together these used 80 vCPU-minutes."]}}